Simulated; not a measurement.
{"formula": "CaLa2PdO6", "space_group": "P2_1/c", "property": "lattice thermal conductivity", "of": {"temperature_K": 600}, "method": {"name": "the phonons' Boltzmann equation with three-phonon, four-phonon and isotope scattering, and wave-like tunnelling between branches, on forces from r²SCAN", "program": "The DFT code, phono3py 4.13 and FourPhonon 1.3, with our own scripts for the force constants", "known_error": "In our test of r²SCAN near 300 K on 7 crystals with such strongly damped phonons, it was typically a factor of 1.4 from the measured value, and mostly too low."}, "notes": ["The crystal is taken as perfectly ordered, and any mixing of its elements on one kind of site, as in a solid solution, would usually lower the conductivity, and greatly if their masses differ widely.", "The conductivity is a mean over directions, for the perfect lattice as it is at 0 K, whether or not that survives to this temperature.", "The force constants were fitted to the forces in 70 randomly displaced supercells, with Born charges found by perturbation theory with r²SCAN.", "The strongest bonds set the cubic forces' share, which says little of a loosely held atom.", "The carriers' medians are weighted by the heat that each mode carries, and that of the free path needn't be the product of the other two. These medians follow whichever modes still carry the heat, so more scattering can raise them.", "Branches are counted from the lowest at each wavevector.", "The phonons' mesh has 315 wavevectors, and a listed mode's share of the heat is that of all its equivalent wavevectors together. The modes nearest Γ also stand for the longer waves that the mesh misses, so their shares, and those of the lowest frequencies, depend on the mesh. The four-phonon rates are sampled at random, so the lifetime and share of a mode that is scattered mostly that way can be far off.", "Tunnelling between branches is in the conductivity, and is left out of the shares of the heat and of the medians.", "Wavevectors q are in the reciprocal axes of the conventional cell.", "The remaining notes are on the crystal's structure and ground state.", "In our tests on compounds of Rh, Ir, Pd, Pt or Au with oxygen or a halogen, the gap in r²SCAN was typically 30 to 50% narrower than HSE06's, which may itself be too wide."], "caution": "Some of these results are doubtful; see the notes after them.", "structure": {"cell": {"a": 5.681, "b": 5.91, "c": 9.891, "beta": 124.59}, "sites": [["Ca", "2a", 0, 0, 0], ["La", "4e", 0.2649, 0.0558, 0.749], ["Pd", "2d", 0.5, 0, 0.5], ["O", "4e", 0.1606, 0.0402, 0.267], ["O", "4e", 0.266, 0.6868, 0.0523], ["O", "4e", 0.379, 0.2171, 0.06]], "relaxed_in": "r²SCAN", "starting_structure": "a calculated one from the Alexandria database"}, "values": {"conductivity_W_per_m_K": 1.8, "conductivity_by_axis_W_per_m_K": {"a": 1.8, "b": 1.7, "c": 1.8}, "isotopically_pure_conductivity_W_per_m_K": 1.8, "conductivity_in_100_nm_grains_W_per_m_K": 1.5, "conductivity_by_axis_within_one_100_nm_grain_W_per_m_K": {"a": 1.6, "b": 1.5, "c": 1.5}, "frequency_below_which_heat_is_carried_in_100_nm_grains_cm-1": {"50%": 58, "90%": 202}, "percent_of_heat_by_the_lowest_three_branches_in_100_nm_grains": 71, "lattice_thermal_diffusivity_mm2_per_s": 0.62, "isochoric_heat_capacity_MJ_per_m3_K": 2.86, "heat_carriers": {"median_free_path_nm": 18, "median_speed_km_per_s": 2.9, "median_lifetime_ps": 4.1, "percent_of_heat_capacity_that_carries_half_the_heat": 0.35}, "frequency_below_which_heat_is_carried_cm-1": {"50%": 50, "90%": 178}, "percent_of_heat_by_frequency_cm-1": {"0 to 50": 51, "50 to 100": 31, "100 to 150": 7, "150 to 200": 4, "200 to 250": 1, "250 to 300": 2, "300 to 350": 2, "over 350": 3}, "percent_of_heat_by_branch": {"1": 24, "2": 26, "3": 26, "4": 2, "5": 2, "6": 1, "7 to 60": 19}, "modes_that_carry_the_most_heat": [{"branch": 3, "at": "q = (1/9, 0, −1/5)", "equivalent_wavevectors": 2, "frequency_cm-1": 44, "speed_km_per_s": 5.6, "lifetime_ps": 11, "percent_of_heat": 4.5}, {"branch": 3, "at": "q = (0, 1/7, 0)", "equivalent_wavevectors": 2, "frequency_cm-1": 45, "speed_km_per_s": 5.1, "lifetime_ps": 9.9, "percent_of_heat": 4.0}, {"branch": 3, "at": "q = (1/9, 1/7, −1/5)", "equivalent_wavevectors": 4, "frequency_cm-1": 65, "speed_km_per_s": 5.2, "lifetime_ps": 5.8, "percent_of_heat": 3.8}, {"branch": 3, "at": "q = (1/9, 0, 0)", "equivalent_wavevectors": 2, "frequency_cm-1": 44, "speed_km_per_s": 5.3, "lifetime_ps": 9.7, "percent_of_heat": 3.7}, {"branch": 2, "at": "q = (1/9, 0, −1/5)", "equivalent_wavevectors": 2, "frequency_cm-1": 26, "speed_km_per_s": 3.4, "lifetime_ps": 19, "percent_of_heat": 2.8}, {"branch": 3, "at": "q = (1/9, 1/7, 0)", "equivalent_wavevectors": 4, "frequency_cm-1": 67, "speed_km_per_s": 5.2, "lifetime_ps": 3.9, "percent_of_heat": 2.5}, {"branch": 1, "at": "q = (1/9, 0, −1/5)", "equivalent_wavevectors": 2, "frequency_cm-1": 23, "speed_km_per_s": 3.1, "lifetime_ps": 19, "percent_of_heat": 2.4}, {"branch": 3, "at": "q = (0, 1/7, 1/5)", "equivalent_wavevectors": 4, "frequency_cm-1": 65, "speed_km_per_s": 4.8, "lifetime_ps": 4.1, "percent_of_heat": 2.3}], "heat_capacity_weighted_anharmonic_linewidth_percent_of_frequency": 5.8, "cubic_forces_at_classical_thermal_displacements_percent_of_harmonic": 21, "four_phonon_percent_of_heat_carrying_phonons_scattering": 17, "tunnelling_percent_of_conductivity": 29}, "ground_state": {"method": "r²SCAN", "program": "dft", "energy_above_hull_meV_per_atom": 0, "magnetic_order": "none"}, "notes_on_the_results": {"notes": ["The conductivity would be 16% higher without four-phonon scattering, and unchanged in the relaxation-time approximation.", "Our own correction for the longest sound waves, which phono3py's mesh samples poorly, gives 14% of the conductivity.", "The grains' walls are taken to scatter every phonon. The conductivity in grains includes 0.51 W/(m K) of tunnelling, which was calculated again with the walls' scattering added to the modes' widths. The values by axis within one grain include tunnelling.", "Tunnelling isn't calculated again for the mean values without four-phonon scattering and with one isotope of each element, but is held at 0.51 W/(m K).", "By the fitted force constants, the lowest optical mode at Γ is 77 cm⁻¹, with 81% of its kinetic energy on La; and the lowest mode of the waves that double the cell, at q = (0, 0, 1/2), is 53 cm⁻¹, moving the atoms mostly along a, with 62% of its kinetic energy on La, 17% on O and 14% on Pd. A mode can be low because its atoms are heavy, so these shares needn't show which atom is held most loosely.", "At 600 K its phonons are strongly damped. Heat then also shifts their frequencies, which is left out, and can change the value by a third or more.", "A separate calculation of its harmonic spectrum, by frozen waves, found no imaginary mode at its own wavevectors."]}, "run_times": {"this_property": ["Drawing of randomly displaced supercells: 3 s on 4 vCPUs (AMD EPYC).", "r²SCAN single point, 74 runs: from 8 s (60 atoms, 6 k-points) to 41 s (100 atoms, 9 k-points) on 16 vCPUs (AMD EPYC), summing to 22 min.", "r²SCAN DFPT permittivity and Born charges with their ground state (20 atoms, 60 k-points, further k-points of its own for the field's response): 22 s on 16 vCPUs (AMD EPYC).", "phono3py and FourPhonon, phonon Boltzmann transport with three-phonon scattering and randomly sampled four-phonon processes, after a fit of force constants to given forces (20 atoms, 315 three-phonon q-points): 4.8 min on 16 vCPUs (Intel Xeon).", "Together these used 7.3 vCPU-hours."]}}